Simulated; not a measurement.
{"formula": "Au8Zn3Al2", "space_group": "Cmmm", "property": "relaxed structure and formation energy", "method": {"name": "r²SCAN", "program": "dft", "known_error": "On alloys and other crystals with few anions or none in our tests, it missed measured formation enthalpies by 0.05 eV per atom and volumes by 1.5% on average. Its competing phases and elements may have used any of our builds. Put on one zero, their energies agreed within 0.13 meV per atom in nine of ten, but about one magnetic run in fifty ended in another state."}, "notes": ["The values with spin–orbit coupling rest on a further run, with no atom moved. All the others leave it out.", "The hull is built from a list of measured and predicted phases of these elements, in the same method. Most of those were relaxed by a learned potential and then loosely by DFT, which in a few left the potential's cell as it was.", "In our tests the cohesive energies of 22 transition metals missed by 0.4 eV per atom on average, and a compound carries its elements' errors in proportion.", "The states at the Fermi level are averaged over about 0.1 eV.", "A label such as Au1 counts that element's sites, in the structure's order.", "The formation energy is relative to fcc Au, hcp Zn and fcc Al.", "Our list of phases has no other structure of this formula, so none was compared."], "structure": {"cell": {"a": 7.365, "b": 13.282, "c": 4.573}, "sites": [["Au", "4i", 0, 0.1772, 0], ["Au", "4i", 0, 0.3877, 0], ["Au", "8q", 0.2026, 0.1118, 0.5], ["Zn", "2c", 0.5, 0, 0.5], ["Zn", "4g", 0.187, 0, 0], ["Al", "4j", 0, 0.2793, 0.5]], "relaxed_in": "r²SCAN", "before_relaxation": {"source": "a calculated one from the Alexandria database", "space_group": "Cmmm", "cell": {"a": 7.41, "b": 13.701, "c": 4.558}, "sites": [["Au", "4i", 0, 0.1756, 0], ["Au", "4i", 0, 0.3839, 0], ["Au", "8q", 0.2075, 0.1123, 0.5], ["Zn", "2c", 0.5, 0, 0.5], ["Zn", "4g", 0.1878, 0, 0], ["Al", "4j", 0, 0.2763, 0.5]]}}, "values": {"formation_energy_eV_per_atom": -0.229, "energy_above_hull_meV_per_atom": 34, "cohesive_energy_eV_per_atom": 3.23, "band_gap_eV": 0.0, "states_at_fermi_level_per_eV_per_atom": 0.3, "unenhanced_sommerfeld_coefficient_mJ_per_K2_per_mol_of_atoms": 0.72, "density_g_per_cm3": 13.56, "volume_Å3_per_atom": 17.21, "magnetic_order": "none", "formation_energy_with_spin_orbit_eV_per_atom": -0.238, "band_gap_with_spin_orbit_eV": 0.0, "states_at_fermi_level_with_spin_orbit_per_eV_per_atom": 0.31, "dimensions_of_bonding": 3, "is_polar": false, "nearest_neighbours_Å": {"Au–Al": 2.62, "Au–Zn": 2.65}, "neighbours": {"Au1": "2 Al at 2.66 Å, 2 Zn at 2.73 Å and 5 Au (1 at 2.80 and 4 at 2.87 Å)", "Au2": "2 Al at 2.70 Å, 4 Zn (2 at 2.73 and 2 at 2.75 Å) and 6 Au (1 at 2.80, 1 at 2.98 and 4 at 3.17 Å)", "Au3": "2 Al at 2.62 and 2.68 Å, 3 Zn (1 at 2.65 and 2 at 2.73 Å) and 6 Au at 2.87 to 3.17 Å", "Zn1": "8 Au (4 at 2.65 and 4 at 2.73 Å) and 2 Al at 2.93 Å", "Zn2": "8 Au (6 at 2.73 and 2 at 2.75 Å) and 1 Zn at 2.75 Å", "Al": "8 Au at 2.62 to 2.70 Å and 1 Zn at 2.93 Å"}, "shortest_distances_of_other_pairs_Å": {"Al–Al": 3.76}, "lowest_mixture_of_other_formulas": [{"formula": "Au5Zn3", "space_group": "Ibam", "share_of_atoms": 0.462, "formation_energy_eV_per_atom": -0.192, "structure_is_from": "the Materials Project"}, {"formula": "Au7Al4", "space_group": "P2_1/m", "share_of_atoms": 0.423, "formation_energy_eV_per_atom": -0.349, "structure_is_from": "our own calculations"}, {"formula": "AuZn", "space_group": "P2_13", "share_of_atoms": 0.115, "formation_energy_eV_per_atom": -0.232, "structure_is_by_analogy": true}], "energy_above_that_mixture_meV_per_atom": 34}, "notes_on_the_results": {"notes": ["DFT reaches this structure both by itself and after a learned potential has taken the relaxation's first steps. No distortion of lower symmetry was looked for, except any that an order of spins or orbitals brings, so the crystal may be unstable against one.", "The AuZn in the mixture lies 10 meV per atom below a measured form, which is in space group Pm-3m (COD 1510322).", "No lower state came from starting with parallel spins."]}, "run_times": {"relaxation_and_ground_state": ["The learned potential PET-MAD, first guess at the structure, which DFT may not use (13 atoms): 19 s on 4 vCPUs (AMD EPYC).", "r²SCAN single point, 5 runs (13 atoms): from 19 s (144 k-points, light settings) to 34 s (45 k-points, spin-polarised) on 4 vCPUs (Intel Xeon), summing to 2.5 min.", "r²SCAN single point (13 atoms, 420 k-points): 23 s on 16 vCPUs (Intel Xeon).", "r²SCAN relaxation, 3 runs (13 atoms): from 12 s (420 k-points, 5 steps) to 31 s (180 k-points, 9 steps) on 16 vCPUs, summing to 58 s.", "r²SCAN relaxation (13 atoms, 60 k-points, 5 steps): 23 s on 4 vCPUs (Intel Xeon).", "r²SCAN single point with band energies (13 atoms, 192 k-points, bands at 177 k-points): 10 s on 16 vCPUs (AMD EPYC).", "r²SCAN single point with density of states (13 atoms, 96 k-points, 768-point k-mesh for the density of states): 30 s on 16 vCPUs (Intel Xeon).", "r²SCAN+SOC single point with density of states (13 atoms, 96 k-points, 768-point k-mesh for the density of states): 54 s on 16 vCPUs (Intel Xeon).", "Together these used 59 vCPU-minutes."]}}